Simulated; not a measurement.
{"material": "amorphous SiO₂/largely crystalline HfO₂ with an oxide layer of Be", "family": "dipole layers between amorphous silica and largely crystalline hafnia", "design": {"dopant": "Be", "codopant": null, "share": 50}, "added_cations_1e14_per_cm2": {"Be": 7.26}, "method": "Learned potentials made this structure. NEP89 quenched the two films, and PET-MAD relaxed them, and then, with every mass set to 25 u, melted the middle of the stack at 5000 K, held it at 3200 K for 4.5 ps, cooled it to 1400 K in 9 ps and then to 100 K, and relaxed it. r²SCAN at 500 eV (PAW, Γ point, dipole correction) then relaxed it for up to 12 steps, towards 0.12 eV/Å. Atoms tagged 0 stayed where the potentials put them, and those tagged 2 moved as one body. The undoped stacks' and crystalline oxides' values were calculated beforehand in the DFT code, with the same PAW files. A threshold shift is the vacuum step of a blank, which is the same stack with a layer of HfO₂, less this stack's.", "check_against_measurements": "This method missed its check: for six elements, differences between mean shifts were 0.32 V off, where 0.25 was allowed and predicting no change gives 0.44. That supports a large change's direction, and not its size. The other quantities are unchecked. No measured shift was compared for Be.", "limits": "There is no silicon channel, gate metal or fixed charge, and the layer was put at the interface by hand. The potentials have no explicit long-range electrostatics. PET-MAD's energies favour large dipoles more than r²SCAN's do, so it probably exaggerates differences between layers. The slab's free faces can set its gap. The melt's height is fixed by an assumed volume for each oxide, which the added thickness mostly repeats.", "note": "This is one small glass. Its step scatters from glass to glass by 0.6 to 1.2 V, depending on the layer, so only the mean of many is a prediction. A state's shares are as the DFT code divides it among the atoms, and another division would give other shares.", "zero_of_the_shifts": "The blank only adds HfO₂ to HfO₂, which should shift nothing, yet its vacuum step lies 0.26 ± 0.05 V from that of the stack with no layer, for an unknown cause. So the zero of these shifts is unsure by about that much, and those from the blank were mostly more negative than the measured ones.", "threshold_shift_of_all_cells_V": {"mean": 0.151, "standard_error": 0.078, "cells": 127, "mean_from_the_stack_with_no_layer": 0.411}, "r2SCAN": {"vacuum_step_hafnia_less_silica_eV": 0.639, "slab_gap_eV": 3.643, "highest_filled_state_shares": {"Si": 0.0, "O": 0.96, "Hf": 0.04, "Be": 0.0}, "lowest_empty_state_shares": {"Si": 0.2, "O": 0.71, "Hf": 0.02, "Be": 0.07}, "threshold_shift_V": -2.944, "largest_force_left_eV_per_angstrom": 0.067, "dopants": {"Be": {"effective_coordination_number": 3.09, "oxygen_bond_angstrom": 1.591, "share_of_its_oxygens_on_Si": 0.9, "share_of_its_oxygens_on_Hf": 0.33}}, "Si_O_Si_bridges": 36, "oxygens_on_one_Si": 25, "O_O_bonds": 0}, "structure_from_the_learned_potentials": {"cell_angstrom": [10.5, 10.5, 28.0], "elements": "Si O Si Si Si O O Si O O Si O O O O O Si O Si O O O O Si O Si Si O O O O Si O O O Si Si Si O O O Si Si Si Si O Si O O O O O O Si O O Si O O O O O O O O O Si O O Si O O Hf Hf O O O O Hf O Hf O O O O O O O Hf O O O O Hf Hf O O O Hf Hf O O Hf Hf O O O Hf O O O O O O O Hf Hf O Hf O O O O O O O O Hf O Hf O Hf Hf O O Hf O Hf O Hf O Hf Hf O O Be O O Be O Be Be O Be Be Be O O Be O", "tags": "0001010000011000011101010110001101000011101101101010110000110100111010112122212111221112112122221221222122112211222122111122111212112112212211111111111111111111", "positions_angstrom": [[4.517, 4.554, 6.422], [3.075, 4.313, 7.116], [4.161, 9.939, 6.44], [9.191, 4.74, 11.89], [8.043, 7.101, 6.505], [4.276, 0.522, 10.479], [4.951, 3.144, 5.766], [3.866, 0.668, 8.92], [1.1, 3.578, 8.783], [8.564, 9.489, 8.871], [5.426, 1.963, 6.783], [10.425, 0.496, 10.213], [1.086, 8.394, 12.872], [9.339, 2.092, 8.511], [1.422, 2.11, 6.675], [8.844, 5.83, 5.909], [1.598, 0.598, 7.256], [10.494, 5.536, 12.588], [8.024, 4.231, 14.698], [10.047, 8.502, 10.713], [9.036, 8.365, 6.567], [6.311, 3.786, 11.31], [6.899, 2.22, 7.349], [9.432, 0.87, 15.435], [2.257, 0.732, 8.734], [6.456, 5.35, 11.182], [9.268, 9.878, 10.334], [7.51, 6.721, 8.003], [4.508, 1.939, 8.137], [8.569, 0.456, 6.614], [3.095, 6.205, 15.505], [1.625, 5.604, 11.91], [5.689, 4.797, 7.529], [2.563, 3.7, 16.606], [2.621, 10.382, 6.22], [6.006, 6.187, 8.302], [9.541, 4.578, 6.624], [8.461, 1.982, 7.13], [8.721, 8.274, 16.797], [5.812, 6.032, 9.874], [4.063, 4.146, 14.522], [9.264, 9.726, 7.404], [3.297, 0.79, 13.918], [2.704, 4.642, 15.296], [1.624, 3.633, 7.23], [2.065, 9.492, 10.745], [1.026, 8.267, 11.292], [5.227, 0.574, 5.968], [8.036, 5.772, 11.373], [0.638, 4.596, 6.365], [8.294, 0.461, 16.562], [5.017, 7.252, 7.581], [1.965, 4.074, 11.682], [4.258, 7.16, 12.426], [9.304, 4.631, 8.258], [4.519, 5.859, 5.432], [5.155, 7.275, 5.954], [0.322, 10.137, 7.448], [1.423, 6.763, 10.771], [4.276, 8.28, 11.327], [6.736, 7.377, 5.57], [1.509, 4.389, 14.237], [4.384, 8.617, 5.533], [4.37, 9.854, 8.079], [10.364, 10.059, 15.213], [9.71, 3.759, 10.701], [7.6, 0.308, 12.922], [8.979, 3.137, 6.108], [5.502, 6.046, 12.37], [10.008, 3.449, 9.143], [8.45, 3.819, 13.039], [8.234, 10.287, 11.503], [3.683, 2.766, 21.048], [2.051, 4.358, 18.632], [8.927, 1.355, 20.563], [3.686, 1.393, 22.523], [1.936, 3.884, 20.746], [3.642, 8.688, 18.863], [0.185, 2.769, 21.044], [0.007, 0.183, 18.482], [5.552, 9.618, 18.625], [1.794, 8.267, 16.863], [5.432, 1.355, 20.562], [3.681, 6.653, 22.494], [5.182, 0.768, 17.63], [5.442, 6.078, 16.564], [5.482, 8.473, 16.995], [1.938, 9.14, 20.734], [7.177, 7.021, 17.18], [7.159, 8.141, 18.886], [7.184, 4.214, 22.567], [0.33, 3.21, 18.859], [3.68, 4.211, 22.568], [0.187, 8.023, 21.014], [5.432, 5.362, 22.132], [8.932, 3.88, 20.752], [8.638, 1.005, 13.956], [3.69, 9.449, 22.552], [8.937, 0.099, 22.14], [10.326, 6.943, 17.136], [5.432, 3.881, 20.756], [0.186, 4.214, 22.561], [7.187, 8.02, 21.019], [3.691, 1.996, 17.122], [0.183, 6.653, 22.486], [5.429, 6.608, 20.54], [5.419, 3.013, 16.529], [9.583, 3.67, 17.27], [5.441, 9.138, 20.737], [1.936, 6.613, 20.536], [2.919, 6.287, 12.7], [4.263, 1.586, 14.936], [7.181, 1.395, 22.524], [0.188, 9.451, 22.552], [0.186, 1.394, 22.514], [8.866, 9.695, 18.36], [3.688, 8.021, 21.016], [7.181, 6.654, 22.495], [6.949, 1.882, 17.308], [4.76, 7.781, 13.882], [6.339, 3.692, 14.072], [9.569, 4.633, 15.168], [8.928, 6.61, 20.537], [7.19, 9.45, 22.558], [7.249, 0.23, 18.812], [3.471, 2.918, 18.893], [0.08, 8.138, 18.812], [1.935, 5.362, 22.125], [0.656, 5.196, 17.384], [7.181, 2.767, 21.049], [2.701, 9.996, 14.628], [5.387, 5.707, 14.617], [8.934, 5.361, 22.127], [7.356, 5.782, 14.895], [10.238, 2.104, 16.07], [5.439, 0.099, 22.141], [1.94, 1.357, 20.561], [1.183, 8.743, 14.818], [8.936, 9.138, 20.735], [1.939, 0.099, 22.138], [3.281, 5.911, 18.38], [1.685, 9.676, 18.492], [3.734, 7.28, 17.166], [8.641, 5.732, 17.526], [7.962, 3.01, 18.481], [1.329, 0.158, 10.047], [2.373, 1.819, 13.122], [6.744, 9.633, 13.583], [5.166, 0.878, 11.798], [2.499, 0.471, 17.343], [0.161, 5.418, 14.429], [5.319, 9.246, 13.57], [6.488, 1.47, 12.392], [5.133, 2.972, 14.978], [1.965, 3.286, 13.001], [6.758, 3.102, 12.603], [7.904, 3.133, 15.916], [4.32, 10.445, 12.796], [3.611, 9.652, 11.282], [0.312, 6.888, 15.128]]}, "structure_after_r2SCAN": {"cell_angstrom": [10.5, 10.5, 28.0], "elements": "Si O Si Si Si O O Si O O Si O O O O O Si O Si O O O O Si O Si Si O O O O Si O O O Si Si Si O O O Si Si Si Si O Si O O O O O O Si O O Si O O O O O O O O O Si O O Si O O Hf Hf O O O O Hf O Hf O O O O O O O Hf O O O O Hf Hf O O O Hf Hf O O Hf Hf O O O Hf O O O O O O O Hf Hf O Hf O O O O O O O O Hf O Hf O Hf Hf O O Hf O Hf O Hf O Hf Hf O O Be O O Be O Be Be O Be Be Be O O Be O", "tags": "0001010000011000011101010110001101000011101101101010110000110100111010112122212111221112112122221221222122112211222122111122111212112112212211111111111111111111", "positions_angstrom": [[4.517, 4.554, 6.422], [3.075, 4.313, 7.116], [4.161, 9.939, 6.44], [9.101, 4.53, 11.917], [8.043, 7.101, 6.505], [4.243, 0.406, 10.456], [4.951, 3.144, 5.766], [3.866, 0.668, 8.92], [1.1, 3.578, 8.783], [8.564, 9.489, 8.871], [5.426, 1.963, 6.783], [10.44, 0.37, 10.251], [1.014, 8.081, 12.794], [9.339, 2.092, 8.511], [1.422, 2.11, 6.675], [8.844, 5.83, 5.909], [1.598, 0.598, 7.256], [10.428, 5.284, 12.582], [7.932, 3.862, 14.669], [10.052, 8.332, 10.58], [9.036, 8.365, 6.567], [6.254, 3.576, 11.227], [6.899, 2.22, 7.349], [9.345, 0.467, 15.381], [2.257, 0.732, 8.734], [6.393, 5.147, 11.155], [9.288, 9.747, 10.336], [7.51, 6.721, 8.003], [4.508, 1.939, 8.137], [8.569, 0.456, 6.614], [3.015, 5.762, 15.421], [1.537, 5.355, 11.874], [5.689, 4.797, 7.529], [2.463, 3.237, 16.531], [2.621, 10.382, 6.22], [6.006, 6.187, 8.302], [9.541, 4.578, 6.624], [8.461, 1.982, 7.13], [8.642, 7.798, 16.732], [5.834, 5.934, 9.861], [3.955, 3.714, 14.434], [9.264, 9.726, 7.404], [3.172, 0.454, 13.796], [2.608, 4.198, 15.243], [1.624, 3.633, 7.23], [2.037, 9.279, 10.69], [0.993, 8.026, 11.216], [5.227, 0.574, 5.968], [7.956, 5.579, 11.426], [0.638, 4.596, 6.365], [8.194, 0.008, 16.454], [5.017, 7.252, 7.581], [1.879, 3.83, 11.609], [4.163, 6.893, 12.402], [9.304, 4.631, 8.258], [4.519, 5.859, 5.432], [5.155, 7.275, 5.954], [0.322, 10.137, 7.448], [1.348, 6.499, 10.708], [4.178, 7.982, 11.267], [6.736, 7.377, 5.57], [1.418, 3.988, 14.163], [4.384, 8.617, 5.533], [4.37, 9.854, 8.079], [10.248, 9.646, 15.103], [9.65, 3.637, 10.683], [7.526, 0.042, 12.881], [8.979, 3.137, 6.108], [5.392, 5.763, 12.331], [10.008, 3.449, 9.143], [8.347, 3.528, 12.974], [8.219, 10.051, 11.486], [3.574, 2.07, 20.95], [1.944, 3.856, 18.602], [8.817, 0.659, 20.465], [3.576, 0.698, 22.425], [1.827, 3.188, 20.648], [3.541, 8.165, 18.787], [0.075, 2.073, 20.946], [-0.096, -0.349, 18.358], [5.447, 9.128, 18.576], [1.708, 7.822, 16.774], [5.322, 0.659, 20.464], [3.572, 5.957, 22.396], [5.072, 0.278, 17.544], [5.33, 5.604, 16.496], [5.388, 8.011, 16.92], [1.829, 8.444, 20.636], [7.086, 6.54, 17.073], [7.047, 7.598, 18.802], [7.074, 3.518, 22.469], [0.226, 2.68, 18.772], [3.571, 3.515, 22.47], [0.077, 7.328, 20.916], [5.322, 4.666, 22.034], [8.823, 3.185, 20.654], [8.569, 0.709, 13.908], [3.58, 8.754, 22.454], [8.827, -0.597, 22.042], [10.24, 6.464, 17.047], [5.322, 3.186, 20.658], [0.076, 3.518, 22.463], [7.077, 7.324, 20.921], [3.582, 1.498, 17.035], [0.074, 5.958, 22.388], [5.32, 5.913, 20.442], [5.31, 2.551, 16.453], [9.464, 3.21, 17.249], [5.332, 8.442, 20.639], [1.826, 5.917, 20.438], [2.832, 6.01, 12.669], [4.174, 1.182, 14.817], [7.072, 0.7, 22.426], [0.078, 8.755, 22.454], [0.076, 0.699, 22.416], [8.767, 9.171, 18.341], [3.578, 7.325, 20.918], [7.072, 5.958, 22.397], [6.836, 1.386, 17.202], [4.655, 7.508, 13.849], [6.24, 3.348, 14.012], [9.481, 4.255, 15.1], [8.818, 5.914, 20.439], [7.081, 8.755, 22.46], [7.143, -0.285, 18.692], [3.347, 2.37, 18.808], [0.014, 7.591, 18.734], [1.826, 4.666, 22.027], [0.55, 4.715, 17.353], [7.072, 2.072, 20.951], [2.558, 9.667, 14.486], [5.263, 5.292, 14.559], [8.824, 4.666, 22.029], [7.244, 5.414, 14.854], [10.16, 1.693, 16.01], [5.329, -0.596, 22.043], [1.83, 0.661, 20.463], [1.099, 8.362, 14.772], [8.827, 8.443, 20.637], [1.83, -0.596, 22.04], [3.185, 5.402, 18.273], [1.596, 9.191, 18.464], [3.633, 6.811, 17.112], [8.54, 5.252, 17.448], [7.848, 2.468, 18.407], [1.345, 0.029, 10.093], [2.303, 1.51, 12.968], [6.641, 9.364, 13.492], [5.099, 0.635, 11.778], [2.418, -0.045, 17.281], [0.094, 5.034, 14.39], [5.222, 8.96, 13.549], [6.43, 1.213, 12.325], [5.031, 2.562, 14.917], [1.885, 2.988, 12.901], [6.696, 2.844, 12.521], [7.798, 2.732, 15.85], [4.235, 10.13, 12.692], [3.569, 9.382, 11.242], [0.265, 6.481, 15.048]]}, "run_times": ["melt and quench of 2 cells with the learned potential PET-MAD, 64 runs (160 atoms): 2,552 to 5,423 s each on 4 vCPUs (AMD EPYC, Intel Xeon).", "r²SCAN relaxation, 127 runs (160 atoms): 100 to 763 s each on 16 vCPUs (AMD EPYC, Intel Xeon).", "HSE06 single point, 4 runs (160 atoms): 381 to 795 s each on 16 vCPUs (AMD EPYC, Intel Xeon)."]}